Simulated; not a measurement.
{"formula": "NaGaSn2F8", "space_group": "P-1", "property": "band gap", "method": {"name": "HSE06, without phonons or spin–orbit coupling, but for the values that name the coupling", "program": "dft"}, "notes": ["The change that spin–orbit coupling makes to the gap is from HSE06 made self-consistent with it.", "Coordinates of k are in the reciprocal axes of the conventional cell."], "caution": "The crystal's structure or ground state is in some doubt; see the notes after the results.", "values": {"band_gap_eV": 4.23, "gap_type": "indirect", "valence_top_at": "zone-boundary point k = (0, 0.5, 0)", "conduction_bottom_at": "Γ", "least_direct_gap_eV": 4.3, "least_direct_gap_at": "zone-boundary point k = (0, 0.5, 0)", "band_gap_with_spin_orbit_eV": 4.21, "least_direct_gap_with_spin_orbit_eV": 4.29}, "structure": {"cell": {"a": 5.146, "b": 5.228, "c": 7.005, "alpha": 98.73, "beta": 99.63, "gamma": 85.5}, "sites": [["Na", "1a", 0, 0, 0], ["Ga", "1b", 0, 0, 0.5], ["Sn", "2i", 0.5073, 0.4788, 0.7402], ["F", "2i", 0.2158, 0.211, 0.721], ["F", "2i", 0.1366, 0.7064, 0.6115], ["F", "2i", 0.2561, -0.0324, 0.3367], ["F", "2i", 0.329, 0.6866, 0.984]], "relaxed_in": "r²SCAN", "starting_structure": "a calculated one from the Alexandria database"}, "ground_state": {"method": "r²SCAN", "program": "dft", "energy_above_hull_meV_per_atom": 48, "band_gap_eV": 3.58, "band_gap_with_spin_orbit_eV": 3.56, "magnetic_order": "none"}, "notes_on_the_results": {"notes": ["The remaining notes are on the crystal's structure and ground state.", "The crystal's relaxation moved far from the starting structure."], "on_the_method": {"known_error": "In our tests on ten ionic halides to which it gave 4 to 6 eV, HSE06 was 1.1 to 2.6 eV narrower than the measured band gap."}}, "run_times": {"this_property": ["HSE06 single point with band energies, 2 runs (12 atoms): 13 s (24 k-points, bands at 1 k-point) and 17 s (32 k-points, bands at 3 k-points) on 16 vCPUs (Intel Xeon).", "HSE06+SOC single point with band energies (12 atoms, 24 k-points, bands at 1 k-point): 62 s on 16 vCPUs (Intel Xeon).", "Together these used 25 vCPU-minutes."]}}